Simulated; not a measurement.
{"formula": "CdBr2·2H2O", "space_group": "C2/m", "property": "effective masses", "method": {"name": "r²SCAN+rVV10 without spin–orbit coupling or phonons, as the bare bands' conductivity masses, averaged over each edge's carriers at 300 K", "program": "The DFT code and BoltzTraP2 26.3.1", "known_error": "In our tests against HSE06 with spin–orbit coupling, r²SCAN's mean masses were 8% off for the electrons of 12 semiconductors and 13% off for the holes of nine, which were mostly too light."}, "notes": ["A carrier's mass is the harmonic mean over directions.", "The distance to the next band is the least at one k-point, among the states within 0.1 eV of the edge.", "Values are capped at 50 mₑ. A heavier mass is only rough, and the interpolation's noise can make it far too light.", "Coordinates of k are in the reciprocal axes of the conventional cell.", "The remaining notes are on the crystal's structure and ground state.", "The gap in r²SCAN+rVV10 is typically 20 to 30% too narrow, by our tests."], "values": {"electron_mass_mₑ": 0.34, "electron_masses_by_direction_mₑ": {"at 28° from [101]": 0.28, "at 8° from [10−1]": 0.31, "along b": 0.45}, "electron_density_of_states_mass_mₑ": 0.34, "effective_density_of_conduction_states_at_300_K_per_cm3": 4.9e+18, "conduction_bottom_at": "Γ", "distance_to_the_next_conduction_band_eV": 2.6, "hole_mass_mₑ": 1.3, "hole_masses_by_direction_mₑ": {"at 26° from c": 0.71, "at 5° from [101]": 1.2, "along b": "over 50"}, "hole_density_of_states_mass_mₑ": 5.1, "effective_density_of_valence_states_at_300_K_per_cm3": 2.9e+20, "valence_top_at": "zone-boundary point k = (0, 0, 0.5)", "distance_to_the_next_valence_band_eV": 0.47}, "structure": {"cell": {"a": 7.653, "b": 9.261, "c": 3.924, "beta": 97.02}, "sites": [["Cd", "2a", 0, 0, 0], ["O", "4g", 0, 0.2469, 0], ["H", "8j", 0.0771, 0.3091, 0.1505], ["Br", "4i", 0.2541, 0, 0.5554]], "relaxed_in": "r²SCAN+rVV10", "starting_structure": "a calculated one from the Alexandria database"}, "ground_state": {"method": "r²SCAN+rVV10", "program": "dft", "energy_above_hull_meV_per_atom": 21, "magnetic_order": "none"}, "notes_on_the_results": {"notes": ["Holes, whose edge lies at the zone-boundary point k = (0, 0, 0.5): 0.71 mₑ at 26° from c, 1.22 at 5° from [101] and 74 along b, with a harmonic mean of 1.34. Their density-of-states mass, with all bands and valleys, is 5.09 mₑ. At the edge's own wavevector, the next band lies 0.76 eV lower. Among the states within 0.1 eV of the edge, that vertical distance falls to about 0.47 eV."]}, "run_times": {"this_property": ["r²SCAN+rVV10 single point with band energies, 5 runs (9 atoms, 72 k-points): from 5 s (bands at 116 k-points) to 15 s (bands at 295 k-points) on 16 vCPUs (Intel Xeon), summing to 49 s.", "BoltzTraP2, band interpolation and Boltzmann transport (9 atoms, 2 bands, 642 irreducible k-points): 11 s on 4 vCPUs (AMD EPYC).", "Together these used 14 vCPU-minutes."]}}